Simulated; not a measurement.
{"formula": "MgGa2O4", "space_group": "Imma", "property": "point defect", "of": {"defect": "interstitial Ga"}, "method": {"name": "r²SCAN supercell at one k-point, searched from several starting structures in PBEsol, corrected for its size, and set against HSE06's band edges", "program": "VASP 6.6.1, with our DFT code for the band edges and the permittivity, and pydefect 0.10.1 for the correction"}, "notes": ["Charges from +3 to +1 were calculated, in a supercell of 84 atoms whose images lie 10.1 Å apart. There, at one mean-value k-point, away from Γ, VASP relaxed nine defect structures with PBEsol, and then, with r²SCAN, the best at each charge that the defect held. A relaxation stops, often at its first step in the second functional, once it is predicted to gain under 4 meV more in the first or 8 meV in the second, and that gain is counted. One that runs out of steps may have up to 50 meV left. The size correction (after Kumagai and Oba) uses a static permittivity of 9.1 to 10.5 by axis.", "The remaining notes are on the crystal's structure and ground state.", "The gap in r²SCAN is typically 20 to 30% too narrow, by our tests."], "caution": "Some of these results are doubtful; see the notes after them.", "values": {"host_band_gap_eV": 4.55, "stable_charges": [3, 1], "further_charges_may_be_stable": true, "transition_levels": [{"charges": "+3/+1", "above_valence_band_eV": 3.6, "below_conduction_band_eV": 0.95}], "formation_energy_with_fermi_level_at_valence_band_top_eV": {"+3": -5.37, "+1": 1.83}, "formation_energy_with_fermi_level_in_mid_gap_eV": 1.46, "growth_for_these_energies": {"favours_the_defect": "most", "chemical_potentials_from_elements_at_0_K_eV": {"Ga": 0.0}, "in_equilibrium_with": ["elemental Ga"]}, "opposite_growth": {"chemical_potentials_from_elements_at_0_K_eV": {"Ga": -3.73}, "in_equilibrium_with": ["O₂ gas at 1000 K and 1 bar", "solid MgO from the Materials Project"], "adds_to_formation_energy_eV": 3.73}}, "structure": {"cell": {"a": 5.814, "b": 5.898, "c": 8.241}, "sites": [["Mg", "4c", 0.25, 0.25, 0.25], ["Ga", "4a", 0, 0, 0], ["Ga", "4e", 0, 0.25, 0.6347], ["O", "8h", 0, 0.009, 0.2375], ["O", "8i", 0.2359, 0.25, 0.0003]], "relaxed_in": "r²SCAN", "starting_structure": "a calculated one from the Materials Project"}, "ground_state": {"method": "r²SCAN", "program": "our DFT code", "energy_above_hull_meV_per_atom": 6, "magnetic_order": "none"}, "notes_on_the_results": {"notes": ["Aligned by the mean electrostatic potential, HSE06's valence-band top lies 0.83 eV below r²SCAN's, and its conduction-band bottom 0.28 eV above r²SCAN's, whose gap is 3.44 eV with the supercell's settings. Unless it is said below, a deep level stays put while those edges move, so its depth changes by that edge's shift.", "The level (+3/+1) takes more than one electron at once (negative U), and there the charge +2 lies 0.16 eV higher with its electron self-trapped (and its self-interaction taken out).", "At a charge of +3, it has 5 O at 1.79 to 2.07 Å, and one Ga atom has moved 1.4 Å away from it. At a charge of +1, it has 4 O at 1.88 to 2.06 Å and 1 Ga at 2.21 Å.", "The following capture's numbers are only for information, and aren't settled, since one of its two states is never stable. At a charge of +2 the defect can capture a hole from the valence-band top, which frees 3.76 eV. The atoms then move, by 2.7 amu^½ Å in mass-weighted distance, and give 1.88 eV to phonons, so the emission peaks at 1.88 eV. Of that relaxation, 0.51 eV is the correction for the cell's size, mostly for the ions' polarisation beyond it. The motion and its forces are only those within the cell. By the forces that set off that motion, the phonons' mean energy is 60 meV, and so the Huang–Rhys factor is 31. That makes the band 0.79 eV wide at half its height in the cold, and 0.87 eV at 300 K. The two states' parabolas cross 0.47 eV up, which is the classical barrier to capture without light. Any error in HSE06's gap passes into these energies. This capture is at the level (+3/+2), 3.76 eV above the valence-band top and 0.79 eV below the conduction-band bottom. That isn't among the levels above, since the state at a charge of +2 misses being stable by 0.16 eV where it comes nearest. In that state the electron traps itself. 32% of its orbital is on one Ga, with 26% in all on three O and 9% on another Ga nearby. The first Ga's 5 bonds to O, of 1.79 to 2.07 Å, lengthen by between 0.01 and 0.33 Å.", "No run was made at a negative charge, since the search stops where PBEsol shows no level of the defect's own for more electrons, so such a state isn't ruled out.", "No charge more negative than +1 was calculated. The defect may rearrange again to take more carriers, so which of those are stable isn't known.", "These numbers aren't settled, and are only for information. With the Fermi level at the valence-band top, the formation energy came out at 6.34 eV at a charge of 0. Counted from the valence-band top, the runs put the level (+1/0) at 4.51 eV.", "With the Fermi level at the valence-band top, the formation energy is −1.61 eV at a charge of +2. By these runs that charge is never stable.", "O₂ is taken as no richer than at 1000 K and 1 bar, and all else is at 0 K. With the Fermi level less than 1.79 eV above the valence-band top its energy is below zero, so it would form until it had pushed the Fermi level back.", "The size correction reaches 1.8 eV, so the energy at a charge of +3 is less sure. Only its likeliest places were calculated, so a lower one may have been missed. Only the nearest neighbours are listed, so longer bonds may be left out. HSE06 often makes so wide a gap too narrow, by a few tenths of an eV or, in the widest, by over 2 eV, so levels may lie further from one edge or both than is given, and one just inside the true gap may be missed. The edges' error also passes into the formation energies of charged states, and of those with a shallow or localised carrier.", "The remaining notes are on the crystal's structure and ground state.", "The crystal lies 6 meV per atom above another structure of this formula, one from OQMD in space group P4_122."], "on_the_method": {"known_error": "This sort of defect wasn't checked systematically, but donors' levels deeper than 0.1 eV were 0.4 eV from measured ones on average, and anion vacancies' 0.6 eV; formation energies were 0.5 eV off for Schottky and Frenkel pairs, nearly all in halides, and a like calculation of neutral oxygen vacancies was 0.8 eV off."}}, "run_times": {"this_property": ["Our DFT code, r²SCAN single point (14 atoms, 4×4×4 k-mesh): 5 s on 4 vCPUs (Intel Xeon 6975P-C).", "Our DFT code, HSE06 single point with band energies (14 atoms, 48 k-points, bands at 1 k-point): 23 s on 16 vCPUs (AMD EPYC).", "Our DFT code, r²SCAN single point with band energies (14 atoms, 5×5×5 k-mesh, bands at 4 k-points): 8 s on 4 vCPUs (AMD EPYC).", "Our DFT code, r²SCAN DFPT Γ-point phonons, permittivity and Born charges with their ground state (14 atoms, 4×4×4 k-mesh, further k-points of its own for the field's response): 25 s on 16 vCPUs (AMD EPYC).", "pydefect, finite-size charge corrections, 19 runs: 2 to 5 s each on 4 vCPUs, summing to 49 s.", "Its runs, timed or not, include those on the perfect crystal, and any on an element, but not those behind its hull of competing phases."]}}